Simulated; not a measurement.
{"formula": "Tl2In3Br5", "space_group": "C2/m", "property": "effective masses", "method": {"name": "r²SCAN+rVV10 without spin–orbit coupling or phonons, as the bare bands' conductivity masses, averaged over each edge's carriers at 300 K", "program": "The DFT code and BoltzTraP2 26.3.1", "known_error": "In our tests against HSE06 with spin–orbit coupling, r²SCAN's mean masses were 8% off for the electrons of 12 semiconductors and 13% off for the holes of nine, which were mostly too light."}, "notes": ["A carrier's mass is the harmonic mean over directions.", "The distance to the next band is the least at one k-point, among the states within 0.1 eV of the edge.", "Spin–orbit coupling on its heavy atoms can change the masses markedly.", "Coordinates of k are in the reciprocal axes of the conventional cell.", "The remaining notes are on the crystal's structure and ground state.", "Without spin–orbit coupling, the gap in r²SCAN+rVV10 of a halide of Tl or Pb is typically about 10% too narrow."], "structure": {"cell": {"a": 15.385, "b": 4.651, "c": 11.385, "beta": 119.46}, "sites": [["Tl", "4i", 0.2011, 1, 0.8009], ["In", "2a", 0, 1, 0], ["In", "4i", 0.3998, 1, 0.598], ["Br", "2c", 0, 1, 0.5], ["Br", "4i", 0.1985, 1, 0.3004], ["Br", "4i", 0.4019, 1, 0.1016]], "relaxed_in": "r²SCAN+rVV10", "starting_structure": "a calculated one from the Alexandria database"}, "values": {"electron_mass_mₑ": 0.3, "electron_masses_by_direction_mₑ": {"at 11° from a": 0.3, "across that direction": 0.31}, "electron_density_of_states_mass_mₑ": 0.62, "effective_density_of_conduction_states_at_300_K_per_cm3": 1.2e+19, "conduction_bottom_at": "zone-boundary point k = (0, 0, 0.5)", "distance_to_the_next_conduction_band_eV": 1.13, "hole_mass_mₑ": 0.37, "hole_masses_by_direction_mₑ": {"at 13° from c": 0.38, "across that direction": 0.36}, "hole_density_of_states_mass_mₑ": 0.69, "effective_density_of_valence_states_at_300_K_per_cm3": 1.4e+19, "valence_top_at": "zone-boundary point k = (0.5, 0.5, −0.5)", "distance_to_the_next_valence_band_eV": 0.82}, "ground_state": {"method": "r²SCAN+rVV10", "program": "dft", "energy_above_hull_meV_per_atom": 60, "magnetic_order": "none"}, "notes_on_the_results": {"notes": ["The remaining notes are on the crystal's structure and ground state.", "The crystal's relaxation began in space group P-1 with 10 atoms in the primitive cell, and ended within 0.03 Å of the higher symmetry of space group C2/m."]}, "run_times": {"this_property": ["r²SCAN+rVV10 single point with band energies, 5 runs (10 atoms, 30 k-points): from 11 s (bands at 320 k-points) to 20 s (bands at 266 k-points) on 16 vCPUs (Intel Xeon), summing to 76 s.", "BoltzTraP2, band interpolation and Boltzmann transport (10 atoms, 2 bands, 582 irreducible k-points): 5 s on 4 vCPUs (AMD EPYC).", "Together these used 21 vCPU-minutes."]}}